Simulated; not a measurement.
{"formula": "ZrGeTe", "space_group": "P4/nmm", "property": "band gap", "method": {"name": "HSE06, without phonons or spin–orbit coupling, but for the values that name the coupling", "program": "dft", "known_error": "In our tests HSE06 closed several narrow gaps, of up to 0.3 eV, and an optical one of 0.75 eV. A zero can also be false where the real crystal has a lower symmetry."}, "notes": ["The calculation keeps the crystal's symmetry, so it could miss a gap that needs orbitals or charges to order, or atoms to pair."], "caution": "The crystal's structure or ground state is in some doubt; see the notes after the results.", "values": {"band_gap_eV": 0.0, "band_gap_with_spin_orbit_eV": 0.0}, "measured": ["Measured: band gap 0 eV (tetragonal ZrSiS-type (PbFCl-type), metallic, no gap)."], "structure": {"origin_choice": 2, "cell": {"a": 3.764, "c": 10.111}, "sites": [["Zr", "2c", 0.25, 0.25, 0.2137], ["Ge", "2a", 0.75, 0.25, 0], ["Te", "2c", 0.25, 0.25, 0.6562]], "relaxed_in": "r²SCAN", "starting_structure": "a measured one from the Crystallography Open Database"}, "ground_state": {"method": "r²SCAN", "program": "dft", "energy_above_hull_meV_per_atom": 0, "band_gap_eV": 0.0, "band_gap_with_spin_orbit_eV": 0.0, "magnetic_order": "none"}, "notes_on_the_results": {"notes": ["When HSE06 is made self-consistent with spin–orbit coupling, any gap is still under 0.05 eV.", "The remaining notes are on the crystal's structure and ground state.", "The crystal's relaxation moved far from the starting structure.", "Its volume ends 11% larger and its cell's c ends 18% longer than in the measured structure from which it began, which is beyond the usual error."]}, "run_times": {"this_property": ["HSE06 single point with band energies (6 atoms, 147 k-points, bands at 7 k-points): 5.3 min on 16 vCPUs (Intel Xeon).", "HSE06+SOC single point with band energies (6 atoms, 147 k-points, bands at 3 k-points): 8.4 min on 16 vCPUs (Intel Xeon).", "Together these used 3.6 vCPU-hours."]}}